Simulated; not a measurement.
{"formula": "IrBrF2", "space_group": "C2/m", "property": "spin–orbit splittings at the band edges", "method": {"name": "r²SCAN with spin–orbit coupling", "program": "dft", "known_error": "In our tests on 11 semiconductors with no atom heavier than tellurium, r²SCAN's split-off energies were typically 5% under the measured ones (in Carrier and Wei, arXiv:cond-mat/0403409), while its gaps are usually too narrow, and its spin splittings have had only one test against measurement (Sakano et al., arXiv:1205.3005)."}, "notes": ["The bands, and so the gap, were made self-consistent with spin–orbit coupling, with no atom moved.", "The crystal has an inversion, which with time reversal keeps every level twofold, so no band's spins are split.", "Coordinates of k are in the reciprocal axes of the conventional cell.", "The remaining notes are on the crystal's structure and ground state.", "In our tests on compounds of Rh, Ir, Pd, Pt or Au with oxygen or a halogen, the gap in r²SCAN+rVV10 was typically 30 to 50% narrower than HSE06's, which may itself be too wide."], "values": {"r²SCAN_gap_without_the_coupling_eV": 1.49, "r²SCAN_gap_with_the_coupling_eV": 1.44, "valence_top_at": "zone-boundary point k = (0, 1, 0)", "conduction_bottom_at": "near k = (0.28, 0.98, 0.28)", "valence_spin_splitting_meV": 0, "valence_spin_splitting_coefficient_α_eV_Å": 0, "conduction_spin_splitting_meV": 0, "conduction_spin_splitting_coefficient_α_eV_Å": 0}, "structure": {"cell": {"a": 5.404, "b": 10.463, "c": 4.961, "beta": 99.02}, "sites": [["Ir", "4g", 0, 0.1712, 0], ["Br", "4i", 0.2249, 0, 0.2615], ["F", "8j", 0.2112, 0.315, 0.2147]], "relaxed_in": "r²SCAN+rVV10", "starting_structure": "a calculated one, made by putting other elements into a structure from the Materials Project or the Crystallography Open Database and relaxing it with the learned potential PET-OMat"}, "ground_state": {"method": "r²SCAN+rVV10", "program": "dft", "energy_above_hull_meV_per_atom": 57, "magnetic_order": "none"}, "notes_on_the_results": {"notes": ["Without the coupling, the valence edge at the zone-boundary point k = (0, 1, 0) has three levels within 664 meV. With it, the second pair of levels there lies 452 meV lower than the first, and the third 862 meV lower. The closest fit to one threefold level has a split-off energy of 463 meV. That doesn't count as a value, since levels so far apart may be unrelated, and fit by chance.", "Without the coupling, the conduction edge isn't a threefold level that lies clear of the other bands, so it gets no split-off energy."]}, "run_times": {"this_property": ["r²SCAN single point, 2 runs (8 atoms): 8 s (80 k-points) and 18 s (288 k-points) on 4 vCPUs (Intel Xeon).", "r²SCAN single point with band energies, 3 runs (8 atoms, 80 k-points): from 9 s (bands at 25 k-points) to 17 s (bands at 130 k-points) on 4 vCPUs (Intel Xeon), summing to 37 s.", "r²SCAN+SOC single point with band energies (8 atoms, 80 k-points, with a search for the band edges over many further k-points): 10 s on 16 vCPUs (Intel Xeon).", "Together these used 6.9 vCPU-minutes."]}}